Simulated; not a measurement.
{"formula": "La2O3", "space_group": "P-3m1", "property": "a dopant's or impurity's charge states, levels and formation energy", "of": {"defect": "interstitial Fe"}, "series": ["Guests between the atoms in La2O3 (P-3m1)", "Fe between the atoms in different crystals"], "results": {"r²SCAN": {"method": {"name": "r²SCAN supercell at one k-point, searched from several starting structures in PBEsol, with more supplied afterwards, corrected for its size, and set against HSE06's band edges, with the energies of the states that are stable or nearly so from a larger supercell of 120 atoms", "program": "VASP 6.6.1 for the supercells and the alignment of the band edges, and our DFT code for the host's permittivities, gap in HSE06 and competing phases, with our own scripts for the search, the relaxations and the size correction", "known_error": "As it's run here, against 10 measured levels of interstitials (all in Si or Ge), this method was 0.08 eV off on average, or 7% of the gap (18% at worst), where guessing mid-gap is 27% off. Any that it didn't find in the gap (2) count as at its edge. That passed our mark. The tests of the method as it's run here weren't blind: the calculation, and our rules for which values count, were refined after results on those cases had been seen, though nothing was fitted to them. Formation energies were checked only for 8 interstitial 3d metals in Si, and were 0.43 eV (16%) from measured ones on average, and mostly too low.", "formation_energies": "They are VASP's, all lowered by 0.02 eV, which is our DFT code's difference from it on single points at a charge of +1, each with its own elements. That is because VASP's PAW files here are lighter. At a charge of +6 the shifted energy still lies about 0.45 eV above our DFT code's."}, "values": {"host_band_gap_in_HSE06_eV": 5.28, "stable_charges": [5, 4, 3, 2, 1, -1, -2, -5], "further_charges_may_be_stable": true, "transition_levels": [{"charges": "+5/+4", "above_valence_band_eV": 0.5, "below_conduction_band_eV": 4.78}, {"charges": "+4/+3", "above_valence_band_eV": 1.04, "below_conduction_band_eV": 4.24}, {"charges": "+3/+2", "above_valence_band_eV": 2.21, "below_conduction_band_eV": 3.07}, {"charges": "+2/+1", "above_valence_band_eV": 2.56, "below_conduction_band_eV": 2.72}, {"charges": "+1/-1", "above_valence_band_eV": 4.16, "below_conduction_band_eV": 1.12}, {"charges": "-1/-2", "above_valence_band_eV": 4.57, "below_conduction_band_eV": 0.72}, {"charges": "-2/-5", "above_valence_band_eV": 5.0, "below_conduction_band_eV": 0.29}], "formation_energy_with_fermi_level_at_valence_band_top_eV": {"+5": -6.07, "+4": -5.57, "+3": -4.52, "+2": -2.31, "+1": 0.26, "0": 4.42, "-1": 8.57, "-2": 13.14, "-3": 18.34, "-4": 23.18, "-5": 28.13}, "formation_energy_with_fermi_level_in_mid_gap_eV": 2.9, "growth_for_these_energies": {"favours_the_defect": "most", "chemical_potentials_from_elements_at_0_K_eV": {"Fe": 0.0}, "in_equilibrium_with": ["elemental Fe"]}, "unpaired_electrons": {"+5": 3, "+4": 4, "+3": 5, "+2": 4, "+1": 3, "-1": 1, "-2": 0, "-5": 1}}, "bader_charges": {"method": "Bader's partition of r²SCAN's density in our DFT code, on VASP's structures and spins, in units of e. They are usually much smaller than formal charges.", "by_the_cell's_charge": {"+6": {"guest": 1.92, "nearest_neighbours": [{"element": "O", "count": 6, "mean_charge": -1.14, "in_the_perfect_crystal": -1.37}]}, "+5": {"guest": 1.85, "nearest_neighbours": [{"element": "O", "count": 5, "mean_charge": -1.12, "in_the_perfect_crystal": -1.37}]}, "+4": {"guest": 1.78, "nearest_neighbours": [{"element": "O", "count": 5, "mean_charge": -1.21, "in_the_perfect_crystal": -1.37}]}, "+3": {"guest": 1.62, "nearest_neighbours": [{"element": "O", "count": 4, "mean_charge": -1.29, "in_the_perfect_crystal": -1.37}]}, "+2": {"guest": 1.2, "nearest_neighbours": [{"element": "O", "count": 3, "mean_charge": -1.32, "in_the_perfect_crystal": -1.37}]}, "+1": {"guest": 0.86, "nearest_neighbours": [{"element": "O", "count": 6, "mean_charge": -1.35, "in_the_perfect_crystal": -1.37}]}, "−1": {"guest": 0.04, "nearest_neighbours": [{"element": "O", "count": 2, "mean_charge": -1.34, "in_the_perfect_crystal": -1.4}]}, "−2": {"guest": -0.19, "nearest_neighbours": [{"element": "O", "count": 2, "mean_charge": -1.35, "in_the_perfect_crystal": -1.4}]}, "−5": {"guest": -0.75, "nearest_neighbours": [{"element": "La", "count": 2, "mean_charge": 1.45, "in_the_perfect_crystal": 2.09}, {"element": "O", "count": 2, "mean_charge": -1.36, "in_the_perfect_crystal": -1.37}]}}}, "second_code": {"method": "Our DFT code repeated the stable states in r²SCAN as single points on VASP's structures and spins, with its own PAW files and its own energies of the elements. It then searched each for a lower electronic state, with the spin free and the atoms held. The structures, the band edges, any change in a larger supercell and any hydrogen-like estimate are taken from the first calculation, so those aren't checked.", "levels_above_valence_band": {"(+5/+4)": {"VASP_eV": 0.5, "dft_eV": 0.6, "difference_as_percent_of_the_gap": 1.9}, "(+4/+3)": {"VASP_eV": 1.04, "dft_eV": 1.18, "difference_as_percent_of_the_gap": 2.6}, "(+3/+2)": {"VASP_eV": 2.21, "dft_eV": 2.27, "difference_as_percent_of_the_gap": 1.1}, "(+2/+1)": {"VASP_eV": 2.56, "dft_eV": 2.62, "difference_as_percent_of_the_gap": 1.1}, "(+1/−1)": {"VASP_eV": 4.16, "dft_eV": 4.16, "difference_as_percent_of_the_gap": -0.1}, "(−1/−2)": {"VASP_eV": 4.57, "dft_eV": 4.56, "difference_as_percent_of_the_gap": -0.1}, "(−2/−5)": {"VASP_eV": 5.0, "dft_eV": 4.97, "difference_as_percent_of_the_gap": -0.5}}, "formation_energy_from_the_elements_in_mid_gap": {"VASP_eV": 2.92, "dft_eV": 2.9, "difference_as_percent": -0.8}, "search_by_charge": {"+6": "It found no state more than 0.05 eV lower.", "+5": "It found no state more than 0.05 eV lower.", "+4": "It found no state more than 0.05 eV lower.", "+3": "It found no state more than 0.05 eV lower.", "+2": "It found no state more than 0.05 eV lower.", "+1": "It found no state more than 0.05 eV lower.", "−1": "It found no state more than 0.05 eV lower.", "−2": "It found no state more than 0.05 eV lower.", "−5": "It found no state more than 0.05 eV lower."}}, "g0w0": {"method": "Our DFT code ran G₀W₀ from r²SCAN, without spin–orbit coupling, on the host's own cell, with a k-mesh of 5×5×4, and on the defect's closed shells, with the supercell's 60 sites and one k-point. A closed shell's quasiparticle gives the level with the atoms held, and our own code corrects that for the cell's size, taking its charge as a point. VASP's energy of the relaxation that follows is added where an electron leaves, and subtracted where one arrives. A level that takes several electrons at once is the mean of its steps. These levels weren't converged in the cell's size or checked against measurements, and a d or f level can depend strongly on the functional from which G₀W₀ starts.", "host's_gap_eV": 5.56, "levels": {"(−1/−2)": {"r²SCAN's_level_as_percent_of_HSE06's_gap": 86, "G₀W₀'s_level_above_its_valence_band_eV": 4.63, "as_percent_of_its_gap": 83, "steps": [{"from_charge": -2, "to_charge": -1, "G₀W₀'s_level_with_the_atoms_held_eV": 3.59, "r²SCAN's_relaxation_energy_eV": 1.01, "change_in_a_larger_supercell_eV": 0.02}]}}}}, "HSE06": {"method": {"name": "HSE06 supercell at one k-point, with the atoms relaxed from where r²SCAN left them after a search in PBEsol, and also from where the other hybrid did, and from the structures that were supplied afterwards, and corrected for its size, with r²SCAN's changes of energy in a larger supercell of 120 atoms", "program": "Our DFT code, after the semilocal runs in VASP 6.6.1, with our own scripts for the search, the relaxations and the size correction", "known_error": "As it's run here, against 9 measured levels of interstitials (all in Si or Ge), this method was 0.13 eV off on average, or 12% of the gap (28% at worst), where guessing mid-gap is 26% off. Any that it didn't find in the gap (2) count as at its edge. That missed our pass mark, since it lacked over a fifth of the levels. It gave no value for 1 more. The tests of the method as it's run here weren't blind: the calculation, and our rules for which values count, were refined after results on those cases had been seen, though nothing was fitted to them."}, "values": {"host_band_gap_eV": 5.23, "stable_charges": null, "transition_levels": [{"charges": "+4/+3", "above_valence_band_eV": 0.63, "below_conduction_band_eV": 4.6}, {"charges": "+3/+2", "above_valence_band_eV": 2.09, "below_conduction_band_eV": 3.14}, {"charges": "+2/+1", "above_valence_band_eV": 2.73, "below_conduction_band_eV": 2.51}, {"charges": "+1/-1", "above_valence_band_eV": 4.53, "below_conduction_band_eV": 0.7}, {"charges": "-1/-5", "above_valence_band_eV": 4.93, "below_conduction_band_eV": 0.3}], "capture_of_a_carrier": {"charge_before": 1, "captures": "hole", "zero_phonon_line_eV": 2.73, "relaxation_energy_eV": 0.96, "mean_phonon_energy_meV": 46, "huang_rhys_factor": 20.7, "classical_barrier_to_nonradiative_capture_eV": 0.81, "emission_peak_if_radiative_eV": 1.77, "emission_width_at_300_K_eV": 0.59}}}, "DD-RSH-CAM": {"method": {"name": "DD-RSH-CAM supercell at one k-point, with the atoms relaxed from where r²SCAN left them after a search in PBEsol, and corrected for its size, with r²SCAN's changes of energy in a larger supercell of 120 atoms", "program": "Our DFT code, after the semilocal runs in VASP 6.6.1, with our own scripts for the search, the relaxations and the size correction", "known_error": "As it's run here, against 9 measured levels of interstitials (all in Si or Ge), this method was 0.23 eV off on average, or 20% of the gap (54% at worst), and mostly too high, where guessing mid-gap is 26% off. Any that it didn't find in the gap (2) count as at its edge. That missed our pass mark, since it lacked over a fifth of the levels. It gave no value for 1 more. The tests of the method as it's run here weren't blind: the calculation, and our rules for which values count, were refined after results on those cases had been seen, though nothing was fitted to them."}, "values": {"stable_charges": null, "transition_levels": null}}}, "agreement": "This defect has no settled list of stable charges in HSE06 or DD-RSH-CAM, so the functionals aren't compared on those, or on whether it has donor or acceptor levels. Of the levels that can be compared, (+4/+3) differs most: r²SCAN and HSE06 put it 20% and 12% of the way up their gaps, and differ by 8% of the gap. Levels that aren't settled in DD-RSH-CAM are left out of this comparison, and may differ more. These results aren't independent: they share the structures that were supplied, the hybrids otherwise start from r²SCAN's structures and spins, or from each other's, and try no other charge, and r²SCAN takes HSE06's band edges.", "formation_energy_from_the_elements_in_mid_gap": {"about": "The guest comes from its element at 0 K, and any atom that it replaces returns to its own, so no compound limits their chemical potentials. The Fermi level is in the middle of HSE06's gap, and each method has its own lowest charge there. The elements have r²SCAN's structures and magnetic orders in each method, but for weak moments and moves worth under 0.05 eV, and any change that r²SCAN found in a larger supercell is added in each, except as the notes on HSE06 say. Unless it's noted otherwise, the r²SCAN and rev-vdW-DF2 values are VASP's, shifted by our DFT code's difference from it on single points in r²SCAN. The HSE06 value comes from the same code and supercells as its levels, with no dispersion forces. The rev-vdW-DF2 value comes from single points in VASP on r²SCAN's structures and spins, at each charge within 0.5 eV of the lowest in r²SCAN. HSE06's and rev-vdW-DF2's formation energies haven't been checked against measurements. The charge in mid-gap is +1 in r²SCAN, +2 in HSE06, +1 in rev-vdW-DF2. HSE06's value rests on elemental Fe, and a hybrid is poorly suited to a magnetic metal.", "r²SCAN": {"program": "VASP, shifted towards our DFT code", "charge": 1, "energy_eV": 2.9}, "HSE06": {"program": "our DFT code", "charge": 2, "energy_eV": 2.27, "by_charge_with_fermi_level_at_valence_band_top_eV": {"+4": -5.7, "+3": -5.06, "+2": -2.97, "+1": -0.24, "−1": 8.82, "−5": 28.55}}, "rev-vdW-DF2": {"program": "VASP, shifted towards our DFT code", "charge": 1, "energy_eV": 3.21}, "agreement": {"on_the_sign": "they agree", "spread_eV": 0.94, "spread_as_percent_of_the_mean_size": 34}}, "explaining_quantities": {"about": "These are for the first supercell, and the charges that came out stable, except those whose energy is only an estimate. Each functional relaxes from the last one's structure, and stops once it's predicted to gain under 8 meV more (16 in r²SCAN, after its first step), so distances may be a few hundredths of an Å off its own minimum, or still the last one's. One k-point can split bonds that should be equal, by as much as 6% for a soft centre in a narrow gap, and so a splitting of that size doesn't show a real distortion. A guest's move off its site may be false too. Orbitals are Kohn–Sham ones at the supercell's one k-point, which misses the band edges, and count from that functional's own valence-band top with no correction for the cell's charge, so they aren't transition levels. The nearest atoms needn't all be bonded.", "host_band_edges_on_r²SCAN's_structure_with_the_mean_potentials_aligned": {"r²SCAN": {"valence_band_top_eV": 0.0, "conduction_band_bottom_eV": 4.24}, "HSE06": {"valence_band_top_eV": -0.69, "conduction_band_bottom_eV": 4.59}}, "host_static_permittivity_in_r²SCAN_principal_values": [26.0, 26.0, 26.7], "r²SCAN": {"moments_and_shares": "within VASP's atomic spheres", "by_charge": {"+6": {"is_settled": false, "nearest_atoms_Å": {"O": [1.88, 1.88, 1.88, 1.89, 1.9, 1.9]}, "largest_move_of_a_host_atom_Å": 0.73, "the_cell's_moment_μB": 4, "moment_on_the_guest_μB": 2.52, "highest_filled_orbital": {"eV": -0.12, "percent_on_the_guest": 0}, "lowest_empty_orbital": {"eV": 0.68, "percent_on_the_guest": 12}}, "+5": {"nearest_atoms_Å": {"O": [1.75, 1.82, 1.83, 1.84, 1.89]}, "largest_move_of_a_host_atom_Å": 0.84, "the_cell's_moment_μB": 3, "moment_on_the_guest_μB": 2.44, "highest_filled_orbital": {"eV": -0.06, "percent_on_the_guest": 0}, "lowest_empty_orbital": {"eV": 0.54, "percent_on_the_guest": 44}}, "+4": {"nearest_atoms_Å": {"O": [1.85, 1.86, 1.87, 1.9, 1.95]}, "largest_move_of_a_host_atom_Å": 0.83, "the_cell's_moment_μB": 4, "moment_on_the_guest_μB": 3.19, "highest_filled_orbital": {"eV": 0.05, "percent_on_the_guest": 24}, "lowest_empty_orbital": {"eV": 1.49, "percent_on_the_guest": 49}}, "+3": {"nearest_atoms_Å": {"O": [1.86, 1.87, 1.91, 1.94]}, "largest_move_of_a_host_atom_Å": 0.8, "the_cell's_moment_μB": 5, "moment_on_the_guest_μB": 3.85, "highest_filled_orbital": {"eV": 0.36, "percent_on_the_guest": 38}, "lowest_empty_orbital": {"eV": 2.17, "percent_on_the_guest": 84}}, "+2": {"nearest_atoms_Å": {"O": [1.86, 1.88, 1.89], "La": [2.69]}, "largest_move_of_a_host_atom_Å": 0.72, "the_cell's_moment_μB": 4, "moment_on_the_guest_μB": 3.37, "highest_filled_orbital": {"eV": 1.21, "percent_on_the_guest": 77}, "lowest_empty_orbital": {"eV": 2.94, "percent_on_the_guest": 80}}, "+1": {"nearest_atoms_Å": {"O": [2.31, 2.31, 2.31, 2.31, 2.32, 2.32]}, "largest_move_of_a_host_atom_Å": 0.15, "the_cell's_moment_μB": 3, "moment_on_the_guest_μB": 2.87, "highest_filled_orbital": {"eV": 2.09, "percent_on_the_guest": 86}, "lowest_empty_orbital": {"eV": 3.83, "percent_on_the_guest": 64}}, "-1": {"nearest_atoms_Å": {"O": [1.82, 1.92], "La": [2.39, 2.41]}, "largest_move_of_a_host_atom_Å": 0.7, "the_cell's_moment_μB": 1, "moment_on_the_guest_μB": 1.21, "highest_filled_orbital": {"eV": 2.94, "percent_on_the_guest": 70}, "lowest_empty_orbital": {"eV": 4.24, "percent_on_the_guest": 36}}, "-2": {"no_atom_moved_in_this_functional": true, "nearest_atoms_Å": {"O": [1.88, 2.02], "La": [2.37, 2.37]}, "largest_move_of_a_host_atom_Å": 0.7, "the_cell's_moment_μB": 0, "highest_filled_orbital": {"eV": 2.91, "percent_on_the_guest": 71}, "lowest_empty_orbital": {"eV": 4.34, "percent_on_the_guest": 5}}, "-5": {"nearest_atoms_Å": {"O": [2.05, 2.09], "La": [2.27, 2.31]}, "largest_move_of_a_host_atom_Å": 1.02, "the_cell's_moment_μB": 1, "moment_on_the_guest_μB": 0.23, "highest_filled_orbital": {"eV": 3.41, "percent_on_the_guest": 15}, "lowest_empty_orbital": {"eV": 4.31, "percent_on_the_guest": 16}}}}, "HSE06": {"moments_and_shares": "Hirshfeld's and Voronoi's, in our DFT code", "by_charge": {"+6": {"is_settled": false, "nearest_atoms_Å": {"O": [1.87, 1.87, 1.88, 1.88, 1.89, 1.89]}, "largest_move_of_a_host_atom_Å": 0.75, "the_cell's_moment_μB": 4, "moment_on_the_guest_μB": 2.82, "highest_filled_orbital": {"eV": -0.12, "percent_on_the_guest": 0}, "lowest_empty_orbital": {"eV": 2.15, "percent_on_the_guest": 4}}, "+4": {"is_settled": false, "nearest_atoms_Å": {"O": [1.84, 1.85, 1.85, 1.9, 1.95]}, "largest_move_of_a_host_atom_Å": 0.86, "the_cell's_moment_μB": 4, "moment_on_the_guest_μB": 3.34, "highest_filled_orbital": {"eV": -0.06, "percent_on_the_guest": 0}, "lowest_empty_orbital": {"eV": 2.49, "percent_on_the_guest": 38}}, "+3": {"is_settled": false, "nearest_atoms_Å": {"O": [1.85, 1.87, 1.91, 1.94]}, "largest_move_of_a_host_atom_Å": 0.81, "the_cell's_moment_μB": 5, "moment_on_the_guest_μB": 3.98, "highest_filled_orbital": {"eV": 0.04, "percent_on_the_guest": 18}, "lowest_empty_orbital": {"eV": 3.73, "percent_on_the_guest": 70}}, "+2": {"is_settled": false, "nearest_atoms_Å": {"O": [2.14, 2.14, 2.27, 2.27, 2.27, 2.28]}, "largest_move_of_a_host_atom_Å": 0.33, "the_cell's_moment_μB": 4, "moment_on_the_guest_μB": 3.57, "highest_filled_orbital": {"eV": 0.52, "percent_on_the_guest": 75}, "lowest_empty_orbital": {"eV": 4.05, "percent_on_the_guest": 64}}, "+1": {"is_settled": false, "nearest_atoms_Å": {"O": [2.32, 2.32, 2.32, 2.32, 2.33, 2.33], "La": [2.89, 2.89, 2.89, 2.89, 2.89, 2.89]}, "largest_move_of_a_host_atom_Å": 0.15, "the_cell's_moment_μB": 3, "moment_on_the_guest_μB": 2.82, "highest_filled_orbital": {"eV": 1.98, "percent_on_the_guest": 81}, "lowest_empty_orbital": {"eV": 5.25, "percent_on_the_guest": 18}}, "-1": {"is_settled": false, "nearest_atoms_Å": {"O": [1.82, 1.93], "La": [2.38, 2.4]}, "largest_move_of_a_host_atom_Å": 0.7, "the_cell's_moment_μB": 1, "moment_on_the_guest_μB": 1.24, "highest_filled_orbital": {"eV": 3.09, "percent_on_the_guest": 59}, "lowest_empty_orbital": {"eV": 5.28, "percent_on_the_guest": 9}}, "-5": {"is_settled": false, "nearest_atoms_Å": {"O": [2.06, 2.11], "La": [2.27, 2.31]}, "largest_move_of_a_host_atom_Å": 1.04, "the_cell's_moment_μB": 1, "moment_on_the_guest_μB": 0.52, "highest_filled_orbital": {"eV": 3.86, "percent_on_the_guest": 23}, "lowest_empty_orbital": {"eV": 5.37, "percent_on_the_guest": 8}}}}}, "structure": {"host": {"relaxed_in": "r²SCAN", "relaxed_by": "our DFT code", "cell": {"a": 3.935, "c": 6.127}, "sites": [["La", "2d", "1/3", "2/3", 0.2462], ["O", "1a", 0, 0, 0], ["O", "2d", "1/3", "2/3", 0.6461]], "starting_structure": "a calculated one from the Materials Project"}, "defect_in_r²SCAN": {"supercell_vectors_Å": [[7.871, 0.0, -6.127], [-3.935, 6.816, -6.127], [3.935, 6.816, 6.127]], "the_16_nearest_atoms_from_the_guest_by_charge_Å": {"+6, not settled": [["O", 1.4, -0.83, 0.95], ["O", -1.4, -0.81, 0.96], ["O", 0.02, 1.62, 0.96], ["O", -0.02, -1.59, -1.03], ["O", 1.41, 0.8, -1.0], ["O", -1.41, 0.83, -0.98], ["La", 0.02, 2.5, -1.86], ["La", -2.18, -1.22, -1.87], ["La", 2.17, -1.27, -1.85], ["La", -2.01, 1.18, 2.17], ["La", 2.03, 1.15, 2.17], ["La", -0.01, -2.32, 2.2], ["O", -0.01, 0.02, -3.26], ["O", 0.01, 0.0, 3.56], ["O", -0.01, -4.32, 1.03], ["O", -3.76, 2.19, 1.04]], "+5": [["O", 1.2, -0.67, 1.08], ["O", 1.19, 0.83, -1.1], ["O", -0.23, 1.68, 0.7], ["O", -0.11, -1.54, -1.0], ["O", -1.62, -0.67, 0.71], ["O", -2.36, 1.33, -1.03], ["La", -0.42, -2.23, 2.11], ["La", 1.69, 1.5, 2.16], ["La", 1.78, -1.08, -2.36], ["La", -2.39, -0.86, -1.88], ["La", -0.5, 2.56, -1.85], ["La", -2.44, 1.42, 1.65], ["O", -0.51, 0.29, 3.38], ["O", -0.56, 0.23, -3.41], ["O", 3.38, -2.0, -1.0], ["O", 3.3, 2.4, 0.83]], "+4": [["O", -0.24, 1.7, 0.69], ["O", -0.1, -1.59, -0.96], ["O", 1.24, 0.85, -1.11], ["O", 1.28, -0.71, 1.22], ["O", -1.69, -0.68, 0.69], ["O", -2.44, 1.37, -1.01], ["La", -0.4, -2.21, 2.06], ["La", 1.68, 1.45, 2.16], ["La", 1.77, -1.09, -2.32], ["La", -2.39, -0.86, -1.82], ["La", -0.51, 2.54, -1.8], ["La", -2.45, 1.42, 1.62], ["O", -0.6, 0.22, -3.37], ["O", -0.55, 0.3, 3.39], ["O", 3.38, -2.01, -0.98], ["La", 3.37, -1.98, 1.41]], "+3": [["O", 1.24, 0.56, -1.27], ["O", -0.2, 1.36, 1.27], ["O", -1.71, 0.39, -0.75], ["O", 1.26, -1.27, 0.75], ["O", -0.34, -2.81, -0.87], ["La", 1.81, 0.59, 2.27], ["La", -0.47, 1.88, -2.28], ["La", 1.58, -1.83, -1.88], ["La", -2.5, 0.47, 1.75], ["O", -2.4, -1.77, 0.92], ["La", -0.44, -2.89, 1.61], ["O", -0.48, -0.82, 3.26], ["La", -2.38, -1.81, -1.61], ["O", -0.52, -0.78, -3.31], ["O", -0.45, 3.71, -0.91], ["O", 3.44, 1.54, 0.94]], "+2": [["O", 0.01, -1.13, -1.48], ["O", 1.69, -0.24, 0.8], ["O", -1.69, -0.3, 0.8], ["La", -0.01, -1.59, 2.18], ["O", -1.96, 1.9, -0.92], ["La", 2.22, -0.19, -1.93], ["La", -2.2, -0.22, -1.96], ["O", 2.03, 2.0, -1.0], ["O", 0.0, 3.08, 0.82], ["La", -1.99, 2.05, 1.57], ["La", 2.02, 2.1, 1.53], ["O", -0.03, 0.97, 3.14], ["O", -0.04, 1.18, -3.32], ["La", 0.0, 3.14, -1.63], ["O", -0.01, -3.46, 0.83], ["La", -0.02, -3.54, -1.58]], "+1": [["O", 1.84, -1.06, 0.9], ["O", -1.85, 1.06, -0.9], ["O", -1.85, -1.07, 0.89], ["O", 1.85, 1.07, -0.89], ["O", -0.01, 2.14, 0.89], ["O", 0.01, -2.15, -0.89], ["La", -2.05, 1.17, 1.67], ["La", 2.05, -1.18, -1.67], ["La", 0.0, 2.37, -1.67], ["La", -2.05, -1.19, -1.67], ["La", 2.05, 1.19, 1.67], ["La", 0.0, -2.37, 1.67], ["O", 0.01, -0.01, -3.2], ["O", -0.01, 0.01, 3.2], ["O", -3.95, 2.26, 0.88], ["O", 3.95, -2.27, -0.88]], "-1": [["O", -1.32, 0.77, 1.0], ["O", 1.21, -0.68, -1.33], ["La", -0.9, -2.05, -0.85], ["La", 1.32, 1.84, -0.83], ["La", 1.27, -0.73, 2.3], ["O", -2.79, -0.73, -1.45], ["La", -2.73, 1.58, -0.81], ["O", -0.79, 2.81, -1.45], ["O", 1.29, -3.15, 0.79], ["O", 3.39, 0.51, 0.81], ["O", 1.21, 1.56, 2.92], ["O", -0.75, -1.82, 2.94], ["La", -2.73, -0.65, 2.31], ["La", -0.78, 2.72, 2.29], ["La", 3.2, -1.81, -0.72], ["O", 1.27, 1.64, -3.25]], "-2": [["O", -1.43, 0.83, 0.91], ["O", 1.11, -0.62, -1.57], ["La", 1.05, -0.61, 2.03], ["La", -0.96, -1.94, -0.97], ["La", 1.17, 1.84, -0.97], ["La", -2.8, 1.6, -0.93], ["O", -2.91, -0.69, -1.59], ["O", 1.13, -3.16, 0.63], ["O", -0.9, 2.88, -1.61], ["O", 3.31, 0.64, 0.65], ["O", 1.09, 1.69, 2.79], ["O", -0.91, -1.8, 2.83], ["La", 3.02, -1.71, -0.84], ["La", -0.9, 2.79, 2.14], ["La", -2.86, -0.59, 2.17], ["O", 1.13, 1.7, -3.42]], "-5": [["O", -0.84, -0.5, -1.8], ["O", 1.0, 0.65, 1.72], ["La", -1.07, -0.7, 1.88], ["La", 1.19, 0.8, -1.81], ["La", -2.82, 0.49, -1.16], ["La", -0.78, -2.75, -1.25], ["La", 2.96, -0.47, 1.46], ["O", 1.16, 3.04, -0.78], ["O", 3.19, -0.38, -1.0], ["O", -0.91, -3.08, 1.15], ["O", -3.1, 0.62, 1.31], ["La", 0.86, 2.93, 1.6], ["O", -0.87, 2.13, -3.07], ["O", 1.3, -1.97, -3.03], ["O", 1.19, -1.9, 3.26], ["O", -1.1, 2.08, 3.23]]}}}, "notes": {"on all the methods": ["Charges from +6 to −5 were calculated, in a supercell of 60 atoms whose images lie 10.0 Å apart. There, at one mean-value k-point, away from Γ, VASP relaxed 223 defect structures with PBEsol, and then, with r²SCAN, the best at each charge that the defect held. A relaxation stops, often at its first step in the second functional, once it is predicted to gain under 4 meV more in the first or 8 meV in the second (16 after its first step), and that gain is counted. One that runs out of steps may have up to 50 meV left. The size correction (after Kumagai and Oba) uses a static permittivity of 26 to 27 by axis. Of the structures in PBEsol, 120 began from random places, at charges of +6, +5, +4, +3, +2, +1, 0, −1, −2 and −3, and 17 of these came to no usable end. Where PBEsol left other forms near the best there, the lowest few were relaxed in r²SCAN too. Last, 24 in PBEsol began from the best structure of a nearby charge. That stage, with its finds carried to nearby charges, lowered the first supercell's own state by 0.06 eV at +2 and 0.57 eV at −1. Since the first supercell's size can decide between close structures, three more of them, at charges of +4 and −3, were relaxed in r²SCAN in a larger one too. No clearly lower state came of that. That gave a lower state, in the first supercell by 0.67 eV at −4 (from 0 to 2 μB). After all that, three more structures were supplied, since other runs of ours suggested a lower state or a further stable charge. At −4 and −5 there were two that we had reached by relaxations, at this charge or others, from a structure that our searches by DFT had found for another guest in this crystal. At −2 there was one that we had reached by relaxations, at this charge or others, in a further search of spins on some of the structures that this study had found in PBEsol. Each was relaxed in r²SCAN in the first supercell and, if it was sound there, in the larger one, which decides. That lowered r²SCAN's own state by 0.51 eV at −2 and 0.32 eV at −4. At −5 it gave the only state that the defect holds by itself in r²SCAN. This study's search in PBEsol hadn't reached −5. Each form that we had reached so was also tried in PBEsol at any nearby charge where it seemed promising, and only the best were supplied.", "But for what was supplied, only its likeliest places and some random ones were calculated, so a lower one may have been missed.", "A guest that takes a host atom's site, and leaves that atom between the others, can count as this defect too, but the search often misses such forms. The values aren't compared with those of the two as separate defects, which may cost less.", "Every value leaves out spin–orbit coupling, which in r²SCAN hardly changes the host's gap.", "The host was relaxed with its symmetry kept. On a coarser k-mesh that both codes took, VASP's gap with the supercell's PAW files differs from our DFT code's in HSE06 by +0.012 eV (+0.2%), and in DD-RSH-CAM by +0.013 eV (+0.2%).", "DD-RSH-CAM's share of exact exchange comes from the electronic permittivity in r²SCAN, and wasn't made self-consistent. Fitted to the screening in the random-phase approximation on r²SCAN's bands, its inverse range is 1.44 Å⁻¹.", "The search can still miss a lower structure. In 91 settled defects of a random sample, twelve further random starting structures at each charge that they held lowered the least energy at some Fermi level by over 0.1 eV in 11, in r²SCAN's first supercell. The median of those falls was 0.4 eV (17% of the gap), and the largest 1.9 eV. Counting unstable charges too, 27 of 424 states fell by over 0.1 eV. This record's values include no such further random structures.", "At a charge of +2, the stage with random starts replaced the search's earlier state, for a gain of under 0.5 eV. That earlier state didn't go on to any larger supercell or hybrid, where it could be the lower. ", "To scale any error here, 0.1 eV is 1.9% of this crystal's gap in HSE06. The tests and other runs of ours that the methods' notes cite mostly used earlier builds of the programs."], "on r²SCAN": ["Aligned by the mean electrostatic potential, HSE06's valence-band top lies 0.69 eV below r²SCAN's, and its conduction-band bottom 0.35 eV above r²SCAN's, whose gap is 4.24 eV with the supercell's settings. Unless it is said below, a deep level stays put while those edges move, so its depth changes by that edge's shift.", "With r²SCAN, VASP also relaxed the states that are stable or nearly so in a larger supercell, of 120 atoms whose images lie 13.6 Å apart, and corrected them likewise. That changed their energies by −0.68 eV at +6, −0.23 eV at +5, −0.10 eV at +4, +0.03 eV at +3, +0.04 eV at +2, 0.00 eV at +1, +0.03 eV at 0, −0.08 eV at −1, −0.06 eV at −2, +0.07 eV at −3, +0.12 eV at −4 and +0.17 eV at −5. One more state was run in that cell, but at a charge of −4, a carrier that was held in the first cell didn't stay localised there by our test, which can be too strict, so its energy is less sure. The results include those changes, while the structures and the relaxation that follows a capture are the first cell's. Any other charge takes the change of the nearest one that was repeated. Counting from the valence-band top, the first cell alone gave (+5/+4) at 0.37 eV; (+4/+3) at 0.92 eV; (+3/+2) at 2.21 eV; (+2/+1) at 2.59 eV; (+1/0) at 4.13 eV; (0/−1) at 4.27 eV; (−1/−2) at 4.54 eV; (−2/−5) at 4.92 eV. Not all of that is settled. A still larger cell might move (+6/+5), (+5/+4) and (+4/+3) by up to as much again, either way. For the charge +6 the larger cell seems to have fallen into a lower form. Relaxed again in r²SCAN from HSE06's structure, the first cell reaches a like one, 0.14 eV below its earlier state. So at that charge r²SCAN's structure, orbitals and any capture are that form's, as are any single points on it, while its energy is still the larger cell's.", "The level (+1/−1) takes more than one electron at once, but there the charge 0 lies 0.01 eV higher, so near that a negative U isn't shown. The level (−2/−5) takes more than one electron at once (negative U), and there the charge −3 lies 0.20 eV higher and −4 lies 0.04 eV higher.", "At a charge of +2, with four unpaired electrons and 88% of the atoms' spin on one Fe, it has 3 O at 1.86 to 1.89 Å, and one La atom has moved 0.7 Å away from it. At a charge of +1, with three unpaired electrons and 90% of the atoms' spin on one Fe, it has 6 O at 2.31 Å. At a charge of +3, with five unpaired electrons and 82% of the atoms' spin on one Fe, it has 4 O at 1.86 to 1.94 Å, and 2 La atoms have moved 0.8 Å away from it. At a charge of +4, with four unpaired electrons and 84% of the atoms' spin on one Fe, it has 5 O at 1.85 to 1.95 Å, and 2 O atoms have moved 0.8 Å towards it. At a charge of +5, with three unpaired electrons and 84% of the atoms' spin on one Fe, it has 5 O at 1.75 to 1.89 Å, and 3 O atoms have moved 0.6 to 0.8 Å towards it.", "At a charge of −4 it or the atoms near it can rearrange, but the best such structure that was found misses being stable by 0.04 eV where it comes nearest: it has 2 O at 2.02 Å and 2 La at 2.24 to 2.32 Å, and one O atom has moved 1.1 Å away from it.", "At a charge of +2 the defect can capture an electron from the conduction-band bottom, which frees 2.72 eV. Its luminescence isn't settled, since in one parabola the forces would account for under half of the relaxation within the cell (as where a bond forms or breaks, or more rarely where one k-point sets the two states' unlike orientations apart in energy). The atoms then move, by 12.2 amu^½ Å in mass-weighted distance. Any error in HSE06's gap passes into these energies.", "At a charge of −2 at least one starting structure didn't settle, or moved atoms too far out for this cell, and is left out. Where Fe has a partly filled d or f shell, its levels are less sure, since r²SCAN misplaces such a shell. Much of the conduction-band bottom lies on La, whose 4f levels r²SCAN misplaces, so the defect's levels are less sure than usual. That near the conduction-band bottom, and at so high a charge, (−2/−5) may not lie in the gap at all, given the error of the correction for the cell's size. At a charge of +6 the correction for the cell's size is 3.1 eV. It takes the charge as a point, and hasn't been tested here at so high a charge, so what rests on that state is less sure than usual. The study stops at a charge of −5, though the defect may have room for more electrons. So a level may be missing, and the formation energy too high where the Fermi level is high.", "At a charge of +6 the last holes include some on the host's atoms, up to 3.3 Å from the guest. Their level is hardly deeper, if at all, than that of a hole in the perfect crystal, which we estimate at 0.55 eV. So that charge isn't counted. Whether a charge more positive than +5 is stable isn't known, since that turns on an energy that this method can't give.", "These numbers aren't settled, and are only for information. With the Fermi level at the valence-band top, the formation energy came out at −6.44 eV at a charge of +6. Counted from the valence-band top, the runs put the level (+6/+5) at 0.37 eV.", "With the Fermi level less than 1.51 eV above the valence-band top its energy is below zero, so it would form until it had pushed the Fermi level back.", "The size correction reaches 2.2 eV in the first supercell, so the energy at a charge of +5 and +4 is less sure. The level (+5/+4) lies inside r²SCAN's own valence band, and would leave the gap if it moved with that edge to HSE06's. The level (−2/−5) lies inside r²SCAN's own conduction band, and would leave the gap if it moved with that edge to HSE06's. By this method, the last hole at a charge of +5 is bound hardly more deeply, if at all, than one that traps itself in the perfect crystal, which gains 0.55 eV with its self-interaction avoided. So it may belong or pass to the host, and that charge may not be stable. Its structure at a charge of −1, −2 and −5 isn't described here, and may differ by bonds that are broken or made. HSE06 often makes so wide a gap too narrow, by a few tenths of an eV or, in the widest, by over 2 eV, so levels may lie further from one edge or both than is given, and one just inside the true gap may be missed. The edges' error also passes into the formation energies of charged states, and of those with a shallow or localised carrier.", "The chemical potentials rest on energies at 0 K in r²SCAN, by our DFT code, of the elements, the host and any competing phases, each relaxed within its symmetry and searched for lower magnetic states in small cells. Those phases were picked from lists of known and predicted crystals by earlier calculations and learned potentials' estimates, so one may have been missed. Unmeasured cells that seem to be only the host with a little of the guest weren't counted.", "Only the nearest neighbours are listed, so longer bonds may be left out."], "on HSE06": ["Our DFT code then relaxed the perfect cell and 23 of the defect's structures in HSE06, on the same lattice. The perfect cell's atoms moved by up to 0.01 Å, which gained 0.02 eV, and the defect's structures were given the same moves beforehand. The valence-band top and the gap of 5.23 eV are HSE06's by our DFT code for the crystal's own cell, whose atoms were relaxed likewise, but on a k-mesh and with its symmetry kept. That narrowed the gap by 0.05 eV.", "At a charge of +6 the last holes include some on the host's atoms, up to 3.2 Å from the guest. Their level of 0.20 eV is hardly deeper, if at all, than that of a hole in the perfect crystal, which we estimate at 0.43 eV. So that charge isn't counted. Whether a charge more positive than +4 is stable isn't known.", "At each structure's end our DFT code searched for a lower electronic state, with the net spin free. The atoms were held in that search, so it can miss a state that is lower only once they have moved. At a charge of +2 the state that counts is that search's, with four unpaired electrons, and lies 0.71 eV below the state with two unpaired electrons from which the search began, which is part of its gain on relaxing. At a charge of −2 the state that counts is that search's, with opposed moments and no net spin, and lies 0.10 eV below the state with two unpaired electrons from which the search began, which is part of its gain on relaxing.", "At a charge of +6 the defect was also relaxed from the structure and spin that it has in DD-RSH-CAM, which gave no clearly lower state that it holds tightly. At a charge of +4 the defect was also relaxed from the structure and spin that it has in DD-RSH-CAM, which gave no clearly lower state that it holds tightly. At a charge of −4 the defect was also relaxed from the structure and spin that it has in DD-RSH-CAM, which gave a lower state than it had until then. At a charge of −3 the defect was also relaxed from the structure and spin that it has in DD-RSH-CAM, which gave the state that counts, whose gain on relaxing is from there. At a charge of −2 the defect was also relaxed from the structure and spin that it has in DD-RSH-CAM, which gave no clearly lower state that it holds tightly. At a charge of −1 the defect was also relaxed from the structure and spin that it has in DD-RSH-CAM, which gave no clearly lower state that it holds tightly. At a charge of 0 the defect was also relaxed from the structure and spin that it has in DD-RSH-CAM, which gave no clearly lower state that it holds tightly. Last, this hybrid relaxed the defect straight from each supplied structure. At −4 and −5 that gave the state that counts, whose gain on relaxing is from there. At −2 that gave no clearly lower state that is counted.", "With r²SCAN, VASP also relaxed the states that are stable or nearly so in a larger supercell, of 120 atoms whose images lie 13.6 Å apart, and corrected them likewise. That changed their energies by −0.68 eV at +6, −0.23 eV at +5, −0.10 eV at +4, +0.03 eV at +3, +0.04 eV at +2, 0.00 eV at +1, +0.03 eV at 0, −0.08 eV at −1, −0.06 eV at −2, +0.07 eV at −3, +0.12 eV at −4 and +0.17 eV at −5. One more state was run in that cell, but at a charge of −4, a carrier that was held in the first cell didn't stay localised there by our test, which can be too strict, so its energy is less sure. HSE06 wasn't run in that cell, and its energies at those charges are given the same changes. A still larger cell might move a level by up to as much again, either way. Any other charge takes the change of the nearest one that was repeated. An exception is a charge of +6, where HSE06's energy is changed by −0.55 eV instead. There the larger cell seems to have fallen into a lower form that HSE06's cell already has, and whose gain would otherwise count twice. Relaxed in r²SCAN from HSE06's structure, and corrected likewise, the first cell too ends below its earlier energy, by at least the part that is left out. But the hybrid's state takes +0.05 eV at −2 instead, which is r²SCAN's change for another of its structures or spins.", "As the Fermi level rises through the gap, the defect's charge seems to go from +6 to +4, then +3, then +2, then +1, then −1, then −5. (+6/+4) isn't settled, and came out 0.20 eV above the valence-band top and 5.04 eV below the conduction-band bottom. It takes more than one electron at once (negative U), and there the charge +5 lies 0.20 eV higher. (+4/+3) lies 0.63 eV above the valence-band top and 4.60 eV below the conduction-band bottom. (+3/+2) lies 2.09 eV above the valence-band top and 3.14 eV below the conduction-band bottom. (+2/+1) lies 2.73 eV above the valence-band top and 2.51 eV below the conduction-band bottom. (+1/−1) lies 4.53 eV above the valence-band top and 0.70 eV below the conduction-band bottom. It takes more than one electron at once, but there the charge 0 lies 0.07 eV higher, so near that a negative U isn't shown. (−1/−5) lies 4.93 eV above the valence-band top and 0.30 eV below the conduction-band bottom. It takes more than one electron at once (negative U), and there the charge −2 lies 0.08 eV higher, −3 lies 0.35 eV higher and −4 lies 0.08 eV higher.", "Counting from the valence-band top, the study from r²SCAN's energies, in HSE06's gap of 5.28 eV on r²SCAN's structure, has (+6/+5) at 0.37 eV; (+5/+4) at 0.50 eV; (+4/+3) at 1.05 eV; (+3/+2) at 2.21 eV; (+2/+1) at 2.56 eV; (+1/−1) at 4.16 eV; (−1/−2) at 4.56 eV; (−2/−5) at 5.00 eV. Not all of that study's levels are settled.", "At a charge of +2, with four unpaired electrons and 89% of the atoms' spin on one Fe, it has 6 O at 2.14 to 2.28 Å. At a charge of +3, with five unpaired electrons and 80% of the atoms' spin on one Fe, it has 4 O at 1.85 to 1.94 Å, and 2 La atoms have moved 0.8 Å away from it. At a charge of +1, with three unpaired electrons and 93% of the atoms' spin on one Fe, it has 6 O at 2.33 Å. At a charge of +4, with four unpaired electrons and 84% of the atoms' spin on one Fe, it has 5 O at 1.84 to 1.95 Å, and 2 O atoms have moved 0.8 to 0.9 Å towards it. At a charge of −1, with one unpaired electron and 78% of the atoms' spin on one Fe, it has 2 O at 1.82 to 1.93 Å, and one O atom has moved 0.7 Å away from it.", "At a charge of −4 it can rearrange, but the best such structure that was found misses being stable by 0.08 eV where it comes nearest: it has 2 O at 2.03 Å and 2 La at 2.22 to 2.31 Å, and one O atom has moved 1.1 Å away from it.", "The defect's own relaxation in HSE06 gained 0.56 eV at +6, 0.05 eV at +5, 0.03 eV at +4, 0.02 eV at +3, 0.74 eV at +2, 0.02 eV at +1, 0.02 eV at 0, 0.02 eV at −1, 0.14 eV at −2, 0.47 eV at −3, 0.03 eV at −4 and 0.03 eV at −5.", "At a charge of +1 the defect can capture a hole from the valence-band top, which frees 2.73 eV. The atoms then move, by 4.0 amu^½ Å in mass-weighted distance, and give 0.96 eV to phonons, so the emission peaks at 1.77 eV. Of that relaxation, 0.34 eV is the correction for the cell's size, mostly for the ions' polarisation beyond it. The motion and its forces are only those within the cell. By the forces that set off that motion, the phonons' mean energy is 46 meV, and so the Huang–Rhys factor is 21. That makes the band 0.50 eV wide at half its height in the cold, and 0.59 eV at 300 K. The two states' parabolas cross 0.81 eV up, which is the classical barrier to capture without light. Any error in HSE06's gap passes into these energies. Stiff modes rule the phonons' mean energy, so the Huang–Rhys factor is a lower bound. This isn't the light of a transition within Fe's own d or f shells, which wasn't calculated. This hybrid's light, as it's calculated here, wasn't checked against measurement.", "At a charge of −2 at least one starting structure didn't settle, or moved atoms too far out for this cell, and is left out. Where Fe has a partly filled d or f shell, its levels are less sure, since its starting structures and spins come mostly from semilocal functionals, and a hybrid too can misplace such a shell. Much of the conduction-band bottom lies on La, whose 4f levels r²SCAN misplaces, so the defect's levels are less sure than usual. That near the valence-band top, and at so high a charge, (+6/+4) may not lie in the gap at all, given the error of the correction for the cell's size. At a charge of +6 the correction for the cell's size is 2.5 eV. It takes the charge as a point, and hasn't been tested here at so high a charge, so what rests on that state is less sure than usual. The study stops at a charge of −5, though the defect may have room for more electrons. So a level may be missing where the Fermi level is high.", "HSE06 often makes so wide a gap too narrow, by a few tenths of an eV or, in the widest, by over 2 eV, so levels may lie further from one edge or both than is given, and one just inside the true gap may be missed.", "The search can miss holes that are trapped on separate anions, and the hybrid was given a further start for them only where its notes say so, on one choice of atoms. So a state with several holes may lie lower than any here, by some tenths of an eV or more, which would move or add levels on the valence band's side.", "Only the nearest neighbours are listed, so longer bonds may be left out."], "on DD-RSH-CAM": ["Our DFT code then relaxed the perfect cell and 13 of the defect's structures in DD-RSH-CAM, on the same lattice. The perfect cell's atoms moved by up to 0.01 Å, which gained 0.05 eV, and the defect's structures were given the same moves beforehand. The valence-band top and the gap of 6.23 eV are DD-RSH-CAM's by our DFT code for the crystal's own cell, whose atoms were relaxed likewise, but on a k-mesh and with its symmetry kept. That narrowed the gap by 0.07 eV. DD-RSH-CAM's share of exact exchange falls from 100% at short range to 22% at long range, which is the inverse of the crystal's electronic permittivity, and is half way between at 0.3 Å.", "At each structure's end our DFT code searched for a lower electronic state, with the net spin free. The atoms were held in that search, so it can miss a state that is lower only once they have moved. At a charge of +6 the state that counts is that search's, with eight unpaired electrons, and lies 0.15 eV below the state with four unpaired electrons from which the search began, which is part of its gain on relaxing. At a charge of +2 the state that counts is that search's, with four unpaired electrons, and lies 1.43 eV below the state with two unpaired electrons from which the search began, which is part of its gain on relaxing. At a charge of −3 the state that counts is that search's, with three unpaired electrons, and lies 0.08 eV below the state with one unpaired electron from which the search began, which is part of its gain on relaxing. At a charge of −4 the state that counts is that search's, with two unpaired electrons, and lies 0.11 eV below the state with two unpaired electrons from which the search began, which is part of its gain on relaxing.", "This hybrid was run on no supplied structure.", "With r²SCAN, VASP also relaxed the states that are stable or nearly so in a larger supercell, of 120 atoms whose images lie 13.6 Å apart, and corrected them likewise. That changed their energies by −0.68 eV at +6, −0.23 eV at +5, −0.10 eV at +4, +0.03 eV at +3, +0.04 eV at +2, 0.00 eV at +1, +0.03 eV at 0, −0.08 eV at −1, −0.06 eV at −2, +0.07 eV at −3, +0.12 eV at −4 and +0.17 eV at −5. One more state was run in that cell, but at a charge of −4, a carrier that was held in the first cell didn't stay localised there by our test, which can be too strict, so its energy is less sure. DD-RSH-CAM wasn't run in that cell, and its energies at those charges are given the same changes. A still larger cell might move a level by up to as much again, either way. Any other charge takes the change of the nearest one that was repeated. But the hybrid's state takes +0.05 eV at −2 and +0.07 eV at −4 instead, which is r²SCAN's change for another of its structures or spins.", "Its levels in DD-RSH-CAM aren't settled, since not every run finished soundly.", "Counting from the valence-band top, the study from r²SCAN's energies, in HSE06's gap of 5.3 eV, has (+6/+5) at 0.37 eV; (+5/+4) at 0.50 eV; (+4/+3) at 1.05 eV; (+3/+2) at 2.21 eV; (+2/+1) at 2.56 eV; (+1/−1) at 4.16 eV; (−1/−2) at 4.56 eV; (−2/−5) at 5.00 eV. That puts (+6/+5) 4.91 eV, (+5/+4) 4.78 eV, (+4/+3) 4.24 eV, (+3/+2) 3.07 eV, (+2/+1) 2.72 eV, (+1/−1) 1.12 eV, (−1/−2) 0.72 eV and (−2/−5) 0.29 eV below HSE06's conduction-band bottom. Not all of that study's levels are settled.", "These further numbers aren't settled. By DD-RSH-CAM's own states, at +6, +4, +3, +2, +1, 0, −1, −2, −3 and −4, (+6/+3) lies 1.05 eV above the valence-band top, (+3/+2) lies 3.09 eV above the valence-band top, (+2/+1) lies 1.97 eV below the conduction-band bottom, (+1/0) lies 0.64 eV below the conduction-band bottom, (0/−2) lies 0.47 eV below the conduction-band bottom, (−2/−3) lies 0.40 eV below the conduction-band bottom and (−3/−4) lies 0.33 eV below the conduction-band bottom."]}, "run_times": ["HSE06 single point, with a search for lower states, in our DFT code, 2 runs (60 to 61 atoms): 398 to 1,190 s each on 8 vCPUs (Intel Xeon).", "HSE06 relaxation, with a search for lower states, in our DFT code, 22 runs (60 to 61 atoms): 244 to 6,978 s each on 8 vCPUs (AMD EPYC, Intel Xeon).", "HSE06 band edges of the host in our DFT code (5 atoms): 12 s on 16 vCPUs (AMD EPYC).", "HSE06 relaxation of the host's own cell in our DFT code (5 atoms): 23 s on 8 vCPUs (AMD EPYC).", "HSE06 band edges of the host in our DFT code (5 atoms): 26 s on 8 vCPUs (AMD EPYC).", "DD-RSH-CAM single point, with a search for lower states, in our DFT code (60 atoms): 880 s on 8 vCPUs (Intel Xeon).", "DD-RSH-CAM relaxation, with a search for lower states, in our DFT code, 14 runs (60 to 61 atoms): 547 to 19,062 s each on 8 vCPUs (AMD EPYC, Intel Xeon).", "DD-RSH-CAM band edges of the host in our DFT code (5 atoms): 14 s on 16 vCPUs (AMD EPYC).", "DD-RSH-CAM relaxation of the host's own cell in our DFT code (5 atoms): 40 s on 8 vCPUs (Intel Xeon).", "DD-RSH-CAM band edges of the host in our DFT code (5 atoms): 98 s on 8 vCPUs (Intel Xeon).", "DD-RSH-CAM relaxation, with a search for lower states, in our DFT code, which ended unfinished: 21,739 s on 8 vCPUs (Intel Xeon).", "HSE06 relaxation, with a search for lower states, in our DFT code, 3 runs (61 atoms): 24 to 34 s each on one H100.", "HSE06 single point of a reference in our DFT code (1 atoms): 72 s on 8 vCPUs (AMD EPYC).", "r²SCAN single point, with a search for lower states, in our DFT code, 10 runs (60 to 61 atoms): 81 to 307 s each on 8 vCPUs (AMD EPYC, AMD EPYC 9755, Intel Xeon).", "r²SCAN single point of a reference in our DFT code (1 atoms): 8 s on 8 vCPUs (AMD EPYC).", "G₀W₀ of the host in our DFT code (5 atoms): 14 s on 16 vCPUs (AMD EPYC).", "G₀W₀ of a doped supercell in our DFT code (61 atoms): 165 s on 16 vCPUs (AMD EPYC 9755)."]}